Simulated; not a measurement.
{"formula": "Ba2LaFe3O8", "space_group": "P4/mmm", "property": "band gap", "method": {"name": "HSE06, without phonons or spin–orbit coupling", "program": "dft", "known_error": "In our tests on 44 magnetic insulators of 3d metals, HSE06 missed the measured gap, mostly an edge of absorption, by 0.7 eV on average, and was usually too wide."}, "notes": ["Whether the gap is direct is judged in the zone of the magnetic cell, which is twice as large as the crystal's primitive cell and folds its bands.", "The remaining notes are on the crystal's structure and ground state.", "r²SCAN+U can choose the wrong magnetic order, or give one to a crystal that really has none."], "values": {"band_gap_eV": 2.21, "gap_type": "indirect", "least_direct_gap_eV": 2.68, "sizes_of_the_largest_moments_within_atomic_spheres_μB": {"Fe": 3.94, "O": 0.19}}, "structure": {"cell": {"a": 3.978, "c": 11.975}, "sites": [["Ba", "2g", 0, 0, 0.3411], ["La", "1a", 0, 0, 0], ["Fe", "1d", 0.5, 0.5, 0.5], ["Fe", "2h", 0.5, 0.5, 0.1685], ["O", "2e", 0, 0.5, 0.5], ["O", "2h", 0.5, 0.5, 0.3213], ["O", "4i", 0, 0.5, 0.1279]], "relaxed_in": "r²SCAN+U (U = 2.5 eV on Fe)", "starting_structure": "a guess, made by putting other elements into another crystal's structure, and relaxing or resizing it with learned potentials"}, "ground_state": {"method": "r²SCAN+U", "program": "dft", "energy_above_hull_meV_per_atom": 3, "band_gap_eV": 1.3, "magnetic_order": "antiferromagnetic"}, "run_times": {"this_property": ["HSE06 single point with band energies (28 atoms, 25 k-points, bands at 5 k-points, spin-polarised): 54 s on 16 vCPUs (AMD EPYC)."]}}